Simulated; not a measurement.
{"formula": "BiVO4", "space_group": "I4_1/a", "property": "relaxed structure and ground state", "method": {"name": "LDA", "program": "dft", "in_general": "The crystal is relaxed with density functional theory in a plane-wave PAW code, using LDA, the local density approximation, with spin. DFT starts from a learned potential's guess (PET-MAD or PET-OMat) where that lies near the starting structure, and from the starting structure too where the guess goes far. A few collinear magnetic orders are tried wherever a moment survives, and the relaxation keeps the starting symmetry unless such an order lowers it. All this is at 0 K, for perfectly ordered crystals, without zero-point energy, spin–orbit coupling, a Hubbard U or long-range dispersion forces.", "caveats": ["Spin–orbit coupling, which is left out, may narrow this gap. In our tests on 266 insulators with bismuth, pooled over methods from PBE and r²SCAN to hybrids and G₀W₀, it took 0.45 eV off the gap in the median, and up to 1.7.", "Its PAW files were made for PBE, and in tests two programs' LDA formation energies typically differed by 0.01 eV per atom, and by 0.02 in oxides."]}, "values": {"volume_Å3_per_atom": 12.21, "density_g_per_cm3": 7.34, "formation_energy_eV_per_atom": -2.249, "band_gap_eV": 2.02, "least_direct_gap_eV": 2.1, "magnetic_order": "none"}, "structure": {"origin_choice": 2, "cell": {"a": 5.063, "c": 11.433}, "sites": [["Bi", "4a", 0, 0.25, 0.125], ["V", "4b", 0, 0.25, 0.625], ["O", "16f", 0.1407, -0.0006, 0.2952]], "relaxed_in": "LDA", "starting_structure": "a calculated one from the Materials Project", "before_relaxation": {"space_group": "I4_1/a", "origin_choice": 2, "cell": {"a": 5.122, "c": 11.592}, "sites": [["Bi", "4a", 0, 0.25, 0.125], ["V", "4b", 0, 0.25, 0.625], ["O", "16f", 0.141, 0, 0.2959]]}}, "measured": ["Measured at 295 K, in space group C2/c: a = 7.247 Å, b = 11.697 Å, c = 5.090 Å and β = 134.22° (Sleight et al., Materials Research Bulletin, 1979; COD 9013437). The relaxed volume is 5.2% smaller. The relaxed crystal is more symmetric than the measured one: its cell's shape differs by strains of up to 1.3%, and its atoms are displaced by up to 0.10 Å."], "notes_on_the_results": {"notes": ["Relaxed BiVO₄: space group I4_1/a, 12 atoms in the primitive cell, 12.21 Å³ per atom, 7.34 g/cm³", "Neighbours: Bi has 8 O (4 at 2.40 and 4 at 2.43 Å) [BiO₈ triangular dodecahedron]. V has 4 O at 1.71 Å [VO₄ tetrahedron, angles 106 to 116°]. O has 1 V at 1.71 Å and 2 Bi at 2.40 and 2.43 Å. The shortest Bi–V distance is 3.58 Å, Bi–Bi 3.82 Å and V–V 3.82 Å.", "Formation energy: −2.249 eV per atom, from rhombohedral Bi (space group R-3m), bcc V (space group Im-3m) and O₂ molecules.", "Magnetism: no moments survive from a start with parallel spins.", "Band gap (LDA): 2.02 eV, indirect, from a point near k = (0.34, 0.34, 0) to a point near k = (0.09, 0.5, 0). The least direct gap is 2.10 eV, at a point near k = (0.11, 0.47, 0). Spin–orbit coupling, which is left out, may narrow this gap. In our tests on 266 insulators with bismuth, pooled over methods from PBE and r²SCAN to hybrids and G₀W₀, it took 0.45 eV off the gap in the median, and up to 1.7. Here k is in the reciprocal axes of the conventional cell."]}, "run_times": {"this_calculation": ["The learned potential PET-OMat, first guess at the structure, which DFT may not use (12 atoms): 10 s on 4 vCPUs (AMD EPYC).", "LDA single point, 2 runs (12 atoms): 9 s (256 k-points) and 10 s (75 k-points, spin-polarised) on 4 vCPUs (AMD EPYC).", "LDA relaxation (12 atoms, 75 k-points, 5 steps): 10 s on 4 vCPUs (AMD EPYC).", "LDA single point with band energies, 3 runs (12 atoms, 75 k-points): from 8 s (bands at 35 k-points) to 12 s (bands at 45 k-points) on 4 vCPUs, summing to 29 s.", "Together these used 4.5 vCPU-minutes."]}}